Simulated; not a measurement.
{"formula": "CdBeTe2", "space_group": "I-42d", "property": "point defect", "of": {"defect": "In on Cd's site"}, "method": {"name": "r²SCAN+rVV10 supercell at one k-point, searched from several starting structures in PBEsol, corrected for its size, and set against HSE06's band edges", "program": "VASP 6.6.1, with our DFT code for the band edges and the permittivity, and pydefect 0.10.1 for the correction"}, "notes": ["Charges from +1 to −3 were calculated, in a supercell of 48 atoms whose images lie 11.4 Å apart. There, at one mean-value k-point, away from Γ, VASP relaxed 17 defect structures with PBEsol, and then, with r²SCAN+rVV10, the best at each charge that the defect held. A relaxation stops, often at its first step in the second functional, once it is predicted to gain under 4 meV more in the first or 8 meV in the second, and that gain is counted. One that runs out of steps may have up to 50 meV left. The size correction (after Kumagai and Oba) uses a static permittivity of 9.6 to 10.0 by axis.", "The remaining notes are on the crystal's structure and ground state.", "The gap in r²SCAN+rVV10 is typically 20 to 30% too narrow, by our tests.", "With spin–orbit coupling a gap in r²SCAN+rVV10 is usually too narrow, so it needn't be nearer the real one than the gap without."], "caution": "Some of these results are doubtful; see the notes after them.", "values": {"host_band_gap_eV": 2.73, "stable_charges": [1, 0, -1], "transition_levels": [{"charges": "+1/0", "above_valence_band_eV": 1.77, "below_conduction_band_eV": 0.96}, {"charges": "0/-1", "above_valence_band_eV": 1.97, "below_conduction_band_eV": 0.76}], "formation_energy_with_fermi_level_at_valence_band_top_eV": {"+1": -0.7, "0": 1.08, "-1": 3.05, "-2": 6.03, "-3": 8.83}, "formation_energy_with_fermi_level_in_mid_gap_eV": 0.67, "growth_for_these_energies": {"favours_the_defect": "most", "chemical_potentials_from_elements_at_0_K_eV": {"In": -0.01, "Cd": -0.16}, "in_equilibrium_with": ["the phases into which the crystal would decompose, in its place", "solid CdTe from the Materials Project", "solid InTe (structure by analogy)"]}, "unpaired_electrons": {"+1": 0, "0": 1, "-1": 0}, "capture_of_a_carrier": {"charge_before": 0, "captures": "hole", "zero_phonon_line_eV": 1.77, "relaxation_energy_eV": 0.35, "mean_phonon_energy_meV": 23, "huang_rhys_factor": 15.0, "classical_barrier_to_nonradiative_capture_eV": 1.46, "emission_peak_if_radiative_eV": 1.42, "emission_width_at_300_K_eV": 0.33}}, "structure": {"cell": {"a": 6.141, "c": 11.774}, "sites": [["Cd", "4a", 0, 0, 0], ["Be", "4b", 0, 0, 0.5], ["Te", "8d", 0.3002, 0.25, 0.125]], "relaxed_in": "r²SCAN+rVV10", "starting_structure": "a calculated one from the Alexandria database"}, "ground_state": {"method": "r²SCAN+rVV10", "program": "our DFT code", "energy_above_hull_meV_per_atom": 18, "magnetic_order": "none"}, "notes_on_the_results": {"notes": ["Aligned by the mean electrostatic potential, HSE06's valence-band top lies 0.25 eV below r²SCAN+rVV10's, and its conduction-band bottom 0.19 eV above r²SCAN+rVV10's, whose gap is 2.29 eV with the supercell's settings. These values leave out spin–orbit coupling, which narrows the ground state's gap by 0.26 eV. Unless it is said below, a deep level stays put while those edges move, so its depth changes by that edge's shift.", "At a charge of +1, it has 4 Te at 2.80 Å, where Cd had 4 Te at 2.81 Å. At a charge of 0, with one unpaired electron and 63% of the atoms' spin on one In and two Te, it has 4 Te at 2.95 Å, where Cd had 4 Te at 2.81 Å. At a charge of −1, it has 4 Te at 2.92 to 3.54 Å, 1 Cd at 3.08 Å and 2 Be at 3.21 to 3.30 Å, where Cd had 4 Te at 2.81 Å (of which 1 Te is now 3.98 Å away), and lies 1.5 Å off the site.", "At a charge of −3 it or the atoms near it can rearrange, but the best such structure that was found misses being stable by 0.32 eV where it comes nearest: it has 2 Cd at 2.78 to 3.04 Å, 3 Te at 3.05 to 3.19 Å and 1 Be at 3.16 Å, where Cd had 4 Te at 2.81 Å (of which 1 Te is now 4.06 Å away), and lies 1.4 Å off the site, and one Cd atom has moved 1.9 Å towards the defect's site.", "These energies put the crystal 18 meV per atom above its competing phases of other formulas, which is within the functional's error, so it is taken as level with them, which narrows the chemical potentials' range or fixes them.", "At a charge of 0 the defect can capture a hole from the valence-band top, which frees 1.77 eV. The atoms then move, by 4.0 amu^½ Å in mass-weighted distance, and give 0.35 eV to phonons, so the emission peaks at 1.42 eV. Of that relaxation, 0.05 eV is the correction for the cell's size, mostly for the ions' polarisation beyond it. The motion and its forces are only those within the cell. By the forces that set off that motion, the phonons' mean energy is 23 meV, and so the Huang–Rhys factor is 15. That makes the band 0.21 eV wide at half its height in the cold, and 0.33 eV at 300 K. The two states' parabolas cross 1.5 eV up, which is the classical barrier to capture without light. Any error in HSE06's gap passes into these energies. Stiff modes rule the phonons' mean energy, so the Huang–Rhys factor is a lower bound. In our tests in GaN, this method's emission peaks were 0.15 to 0.9 eV too low.", "With the Fermi level less than 0.70 eV above the valence-band top its energy is below zero, so it would form until it had pushed the Fermi level back.", "The charge 0 is stable by only 0.10 eV, which is within this method's error, so it may not be stable at all. Only the nearest neighbours are listed, so longer bonds may be left out. HSE06 often makes so wide a gap too narrow, by a few tenths of an eV or, in the widest, by over 2 eV, so levels may lie further from one edge or both than is given, and one just inside the true gap may be missed. The edges' error also passes into the formation energies of charged states, and of those with a shallow or localised carrier."], "on_the_method": {"known_error": "Twenty donors' levels were 0.15 eV from measured ones on average, but the seven deeper than 0.1 eV were 0.4 off and the worst 1.4; formation energies were 0.5 eV off for Schottky and Frenkel pairs, nearly all in halides, and a like calculation of neutral oxygen vacancies was 0.8 eV off."}}, "run_times": {"this_property": ["Our DFT code, r²SCAN single point, 2 runs (8 atoms): 7 s (75 k-points) and 13 s (200 k-points) on 4 vCPUs (AMD EPYC).", "Our DFT code, r²SCAN single point with band energies, 3 runs (8 atoms, 75 k-points): from 10 s (bands at 9 k-points) to 19 s (bands at 49 k-points) on 4 vCPUs (AMD EPYC), summing to 39 s.", "Our DFT code, HSE06 single point with band energies (8 atoms, 75 k-points, bands at 3 k-points): 84 s on 16 vCPUs (AMD EPYC).", "Our DFT code, r²SCAN single point with band energies (8 atoms, 5×5×5 k-mesh, bands at 4 k-points): 8 s on 4 vCPUs (AMD EPYC).", "Our DFT code, r²SCAN DFPT Γ-point phonons, permittivity and Born charges with their ground state (8 atoms, 75 k-points, further k-points of its own for the field's response): 38 s on 16 vCPUs (AMD EPYC).", "pydefect, finite-size charge corrections, 20 runs: 2 to 3 s each on 4 vCPUs (Intel Xeon), summing to 43 s.", "Its runs, timed or not, include those on the perfect crystal, and any on an element, but not those behind its hull of competing phases."]}}